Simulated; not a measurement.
{"material": "Os(0001) on MoN(0001) (δ-MoN structure)", "family": "metal films on conducting carbides and nitrides", "design": {"metal": "Os(0001)", "substrate": "MoN(0001)"}, "interface": "Os(0001) on MoN(0001) (δ-MoN structure)", "metal_structure": "hcp", "model": "A clean film on a clean face, at 0 K. It is strained to a common cell with at least six of its atoms to a layer, and never to a smaller one or a multiple of that, even where the two lattices match, so it usually meets the face at many different sites. The work of adhesion is the work to part them, or twice the metal's surface energy if that is less. The contact angle follows from it by the Young–Dupré equation.", "method": "r²SCAN+rVV10 with PAW at 450 eV, in the DFT code. The learned potential PET-MAD searched for the face's reconstruction and the film's placing, and DFT relaxed the lowest that it found, with the ceramic's lower half held and the film's outer layers rigid. There is no dipole correction. Each material's crystal and surface energy, and an insulator's band edges, were calculated once beforehand, and aren't among this design's timed runs.", "check_against_measurements": {"summary": "The work of adhesion was compared with published wetting, mostly read at second hand (Samsonov 1980, Xiao 1996, Nicholas 1998, Frage 2002, and others). Nearly all is of liquid drops, whose works were divided by 0.78, the median ratio of the liquids' measured tensions to the calculated surface energies. Only six pairs on these crystals were scored, too few for a verdict. Changes between Ag, Cu, Co and Ni on TiN were 0.89 J/m² off, against 1.68 for predicting none. The one change of substrate was 2.7 J/m² off, against a single doubtful angle for Co on ZrN, so the least change is supported only for a change of metal. On TiN and TiC, Ag, Cu, Co and Sn came out 0.5 to 1.2 J/m² too high. Pairs that reacted in the laboratory or were disputed were left out, though some are allowed here, such as Co on TiC. The angle was not scored, and the height is unchecked. Those six are all on the rock salt structure. Two that were found later, Cu on Mo₂C and Ag on Ti₂SnC, were missed by 0.1 and 0.2 J/m². The second was calculated to wet fully, so its value is just twice silver's surface energy. The other structures are unchecked, as are films of Sb, Bi and compounds.", "properties": {"work of adhesion": {"bar": "missed, with an error in a change of 1.30 J/m² where at most 0.45 was allowed, on 4 independent changes where 8 were needed", "least_change_taken_as_resolved": "1.5 J/m²"}}}, "work_of_adhesion_J_per_m2": 3.71, "work_to_part_J_per_m2": 3.71, "work_to_part_before_sides_relax_J_per_m2": 4.28, "work_to_part_by_PET_MAD_J_per_m2": 2.94, "contact_angle_degrees": 89, "metal_surface_energy_J_per_m2": 3.64, "ceramic_surface_energy_mean_of_both_faces_J_per_m2": 2.77, "first_layer_above_highest_ceramic_atom_angstrom": 1.3, "first_layer_to_nearest_ceramic_atom": {"Os–N": {"least_angstrom": 1.9, "mean_angstrom": 2.29}, "Os–Mo": {"least_angstrom": 2.77, "mean_angstrom": 2.95}}, "in_the_top_angstrom_of_a_cell_of_the_bare_face": "2 N", "area_angstrom2": 85.1, "film_principal_strains": [0.007, 0.007], "angle_as_laid_between_film_shortest_in_plane_bond_and_face_shortest_repeat_degrees": 16.1, "k_mesh": [3, 3, 1], "crystals": ["MoN is indexed in P63mc, with a = 5.723 Å, c = 5.630 Å, as DFT relaxed it. It started from the Crystallography Open Database's entry 1532798, which PET-MAD relaxed first."], "structure_relaxed_by_PET_MAD": {"cell_angstrom": [[-8.585, 4.957, 0.0], [-0.0, -9.913, 0.0], [0.0, 0.0, 29.772]], "elements": ["N", "N", "N", "N", "N", "N", "N", "N", "N", "Mo", "Mo", "Mo", "Mo", "Mo", "Mo", "Mo", "Mo", "Mo", "Mo", "Mo", "Mo", "N", "N", "N", "N", "N", "N", "N", "N", "N", "N", "N", "N", "Mo", "Mo", "Mo", "Mo", "Mo", "Mo", "Mo", "Mo", "Mo", "Mo", "Mo", "Mo", "N", "N", "N", "N", "N", "N", "N", "N", "N", "N", "N", "N", "Mo", "Mo", "Mo", "Mo", "Mo", "Mo", "Mo", "Mo", "Mo", "Mo", "Mo", "Mo", "N", "N", "N", "N", "N", "N", "N", "N", "N", "N", "N", "N", "Mo", "Mo", "Mo", "Mo", "Mo", "Mo", "Mo", "Mo", "Mo", "Mo", "Mo", "Mo", "N", "N", "N", "Os", "Os", "Os", "Os", "Os", "Os", "Os", "Os", "Os", "Os", "Os", "Os", "Os", "Os", "Os", "Os", "Os", "Os", "Os", "Os", "Os", "Os", "Os", "Os", "Os", "Os", "Os", "Os", "Os", "Os", "Os", "Os", "Os", "Os", "Os", "Os", "Os", "Os", "Os", "Os", "Os", "Os", "Os", "Os", "Os", "Os", "Os", "Os", "Os", "Os", "Os", "Os"], "positions_angstrom": [[-5.732, -1.66, 5.509], [-0.009, -1.66, 5.509], [-2.871, -6.616, 5.509], [-1.429, -4.122, 5.507], [-4.291, 0.835, 5.507], [-7.153, -4.122, 5.507], [-1.439, -9.08, 5.5], [-4.301, -4.124, 5.5], [-7.163, 0.833, 5.5], [-2.863, -4.957, 6.669], [-5.725, -0.0, 6.669], [-0.001, -0.0, 6.669], [-7.198, 2.454, 6.607], [-1.475, -7.459, 6.607], [-4.337, -2.502, 6.607], [-1.388, -2.505, 6.612], [-4.25, 2.451, 6.612], [-7.111, -2.505, 6.612], [-0.003, -4.912, 6.61], [-2.865, 0.045, 6.61], [-5.726, -4.912, 6.61], [-2.858, -1.658, 7.914], [-5.72, 3.298, 7.914], [-8.582, -1.658, 7.914], [-1.422, -4.136, 8.093], [-4.283, 0.82, 8.093], [-7.145, -4.136, 8.093], [-7.176, 0.84, 8.061], [-1.452, -9.073, 8.061], [-4.314, -4.116, 8.061], [-8.584, 3.303, 8.106], [-2.861, -6.61, 8.106], [-5.722, -1.653, 8.106], [-2.931, -4.899, 9.484], [-5.793, 0.058, 9.484], [-0.07, -9.855, 9.484], [-1.541, -2.44, 9.449], [-4.403, 2.517, 9.449], [-7.264, -2.44, 9.449], [-2.814, -0.127, 9.457], [-5.675, -5.083, 9.457], [-8.537, -0.127, 9.457], [-4.172, -2.451, 9.453], [-7.034, 2.506, 9.453], [-1.311, -7.408, 9.453], [-0.0, -3.304, 10.747], [-2.862, 1.652, 10.747], [-5.723, -3.304, 10.747], [-4.293, -0.826, 10.925], [-7.155, 4.131, 10.925], [-1.432, -5.782, 10.925], [-2.862, -3.305, 10.925], [-5.723, 1.651, 10.925], [-0.0, -8.262, 10.925], [-1.43, -0.826, 10.925], [-4.292, -5.782, 10.925], [-7.154, -0.826, 10.925], [-2.822, -5.033, 12.318], [-5.681, -0.073, 12.289], [-8.557, -5.03, 12.315], [-7.265, 2.465, 12.267], [-1.535, -7.461, 12.308], [-4.393, -2.493, 12.279], [-1.341, -2.489, 12.308], [-4.182, 2.456, 12.294], [-7.058, -2.493, 12.318], [-0.064, -4.828, 12.273], [-2.89, 0.127, 12.279], [-5.766, -4.826, 12.258], [-2.888, -1.641, 13.687], [-5.706, -6.623, 13.641], [-0.039, -6.628, 13.703], [-1.479, -4.11, 13.751], [-4.287, 0.82, 13.731], [-7.176, -4.129, 13.749], [-7.149, 0.82, 13.626], [-1.43, -9.09, 13.744], [-4.281, -4.14, 13.705], [0.012, -1.714, 16.048], [-2.955, -6.617, 16.187], [-5.816, -1.678, 16.071], [-2.874, -4.905, 15.102], [-5.732, -0.042, 14.963], [0.006, -9.907, 15.065], [-1.532, -2.474, 15.12], [-4.359, -7.475, 15.094], [-7.312, -2.552, 15.147], [-2.903, -0.048, 15.137], [-5.739, -5.009, 15.049], [-8.678, -0.033, 15.082], [-4.321, -2.479, 15.02], [-7.107, 2.468, 14.985], [-1.431, -7.412, 15.113], [-7.197, 0.768, 16.071], [-1.514, -9.24, 16.498], [-4.438, -4.14, 16.352], [-2.714, -8.005, 17.74], [-3.268, -5.425, 17.87], [-5.326, -7.269, 17.784], [-2.05, -0.91, 17.772], [-3.923, -2.74, 17.857], [-5.984, -4.629, 17.78], [-7.913, 3.387, 17.872], [-4.61, -0.028, 17.774], [-6.544, -1.962, 17.892], [-8.488, -3.828, 17.745], [-7.256, 0.703, 17.972], [-0.602, -6.17, 17.757], [-1.35, -3.546, 17.75], [-2.172, -6.553, 19.918], [-2.839, -3.862, 19.958], [-4.862, -5.771, 19.93], [-1.538, -9.207, 19.905], [-3.51, -1.181, 19.936], [-5.491, -3.113, 19.954], [-7.489, -4.988, 19.936], [-4.184, 1.475, 19.893], [-6.132, -0.44, 19.976], [-8.153, -2.348, 19.951], [-6.81, 2.25, 19.975], [-8.832, 0.309, 19.966], [-0.889, -1.981, 19.925], [-2.638, -8.06, 22.117], [-3.299, -5.391, 22.117], [-5.28, -7.298, 22.117], [-1.978, -0.816, 22.117], [-3.959, -2.722, 22.117], [-5.94, -4.629, 22.117], [-7.922, 3.378, 22.117], [-4.62, -0.053, 22.117], [-6.601, -1.96, 22.117], [-8.582, -3.866, 22.117], [-7.261, 0.709, 22.117], [-0.657, -6.154, 22.117], [-1.318, -3.485, 22.117], [-2.198, -6.535, 24.272], [-2.859, -3.866, 24.272], [-4.84, -5.772, 24.272], [-1.538, -9.204, 24.272], [-3.519, -1.197, 24.272], [-5.5, -3.104, 24.272], [-7.481, -5.01, 24.272], [-4.179, 1.472, 24.272], [-6.16, -0.435, 24.272], [-8.142, -2.341, 24.272], [-6.821, 2.234, 24.272], [-8.802, 0.328, 24.272], [-0.877, -1.96, 24.272]]}, "structure_relaxed_by_DFT": {"cell_angstrom": [[-8.585, 4.957, 0.0], [-0.0, -9.913, 0.0], [0.0, 0.0, 29.772]], "elements": ["N", "N", "N", "N", "N", "N", "N", "N", "N", "Mo", "Mo", "Mo", "Mo", "Mo", "Mo", "Mo", "Mo", "Mo", "Mo", "Mo", "Mo", "N", "N", "N", "N", "N", "N", "N", "N", "N", "N", "N", "N", "Mo", "Mo", "Mo", "Mo", "Mo", "Mo", "Mo", "Mo", "Mo", "Mo", "Mo", "Mo", "N", "N", "N", "N", "N", "N", "N", "N", "N", "N", "N", "N", "Mo", "Mo", "Mo", "Mo", "Mo", "Mo", "Mo", "Mo", "Mo", "Mo", "Mo", "Mo", "N", "N", "N", "N", "N", "N", "N", "N", "N", "N", "N", "N", "Mo", "Mo", "Mo", "Mo", "Mo", "Mo", "Mo", "Mo", "Mo", "Mo", "Mo", "Mo", "N", "N", "N", "Os", "Os", "Os", "Os", "Os", "Os", "Os", "Os", "Os", "Os", "Os", "Os", "Os", "Os", "Os", "Os", "Os", "Os", "Os", "Os", "Os", "Os", "Os", "Os", "Os", "Os", "Os", "Os", "Os", "Os", "Os", "Os", "Os", "Os", "Os", "Os", "Os", "Os", "Os", "Os", "Os", "Os", "Os", "Os", "Os", "Os", "Os", "Os", "Os", "Os", "Os", "Os"], "positions_angstrom": [[-5.732, -1.66, 5.509], [-0.009, -1.66, 5.509], [-2.871, -6.616, 5.509], [-1.429, -4.122, 5.507], [-4.291, 0.835, 5.507], [-7.153, -4.122, 5.507], [-1.439, -9.08, 5.5], [-4.301, -4.124, 5.5], [-7.163, 0.833, 5.5], [-2.863, -4.957, 6.669], [-5.725, -0.0, 6.669], [-0.001, -0.0, 6.669], [-7.198, 2.454, 6.607], [-1.475, -7.459, 6.607], [-4.337, -2.502, 6.607], [-1.388, -2.505, 6.612], [-4.25, 2.451, 6.612], [-7.111, -2.505, 6.612], [-0.003, -4.912, 6.61], [-2.865, 0.045, 6.61], [-5.726, -4.912, 6.61], [-2.858, -1.658, 7.914], [-5.72, 3.298, 7.914], [-8.582, -1.658, 7.914], [-1.422, -4.136, 8.093], [-4.283, 0.82, 8.093], [-7.145, -4.136, 8.093], [-7.176, 0.84, 8.061], [-1.452, -9.073, 8.061], [-4.314, -4.116, 8.061], [-8.584, 3.303, 8.106], [-2.861, -6.61, 8.106], [-5.722, -1.653, 8.106], [-2.931, -4.899, 9.484], [-5.793, 0.058, 9.484], [-0.07, -9.855, 9.484], [-1.541, -2.44, 9.449], [-4.403, 2.517, 9.449], [-7.264, -2.44, 9.449], [-2.814, -0.127, 9.457], [-5.675, -5.083, 9.457], [-8.537, -0.127, 9.457], [-4.172, -2.451, 9.453], [-7.034, 2.506, 9.453], [-1.311, -7.408, 9.453], [0.0, -3.304, 10.747], [-2.862, 1.652, 10.747], [-5.723, -3.304, 10.747], [-4.293, -0.826, 10.925], [-7.155, 4.131, 10.925], [-1.432, -5.782, 10.925], [-2.862, -3.305, 10.925], [-5.723, 1.651, 10.925], [0.0, -8.262, 10.925], [-1.43, -0.826, 10.925], [-4.292, -5.782, 10.925], [-7.154, -0.826, 10.925], [-2.834, -4.977, 12.284], [-5.693, -0.022, 12.244], [-8.559, -4.982, 12.277], [-7.235, 2.418, 12.247], [-1.51, -7.503, 12.292], [-4.357, -2.546, 12.257], [-1.391, -2.521, 12.278], [-4.233, 2.428, 12.263], [-7.102, -2.523, 12.286], [-0.037, -4.831, 12.281], [-2.866, 0.131, 12.297], [-5.735, -4.836, 12.272], [-2.878, -1.629, 13.7], [-5.693, -6.618, 13.658], [-0.044, -6.606, 13.732], [-1.482, -4.093, 13.79], [-4.271, 0.831, 13.749], [-7.149, -4.123, 13.768], [-7.162, 0.82, 13.645], [-1.432, -9.074, 13.762], [-4.289, -4.135, 13.731], [0.055, -1.668, 16.022], [-2.926, -6.594, 16.192], [-5.784, -1.656, 16.086], [-2.88, -4.882, 15.115], [-5.721, -0.05, 14.944], [0.019, -9.868, 15.057], [-1.479, -2.42, 15.094], [-4.318, -7.442, 15.082], [-7.263, -2.508, 15.105], [-2.863, -0.029, 15.144], [-5.714, -5.004, 15.063], [-8.645, 0.005, 15.086], [-4.31, -2.474, 15.021], [-7.106, 2.455, 14.983], [-1.438, -7.407, 15.105], [-7.147, 0.771, 16.061], [-1.489, -9.228, 16.508], [-4.445, -4.09, 16.348], [-2.704, -8.024, 17.742], [-3.285, -5.406, 17.858], [-5.329, -7.266, 17.767], [-2.054, -0.9, 17.758], [-3.939, -2.756, 17.871], [-5.976, -4.628, 17.8], [-7.923, 3.379, 17.868], [-4.637, -0.028, 17.792], [-6.565, -1.964, 17.881], [-8.483, -3.816, 17.727], [-7.249, 0.713, 17.959], [-0.594, -6.153, 17.775], [-1.359, -3.538, 17.72], [-2.191, -6.546, 19.913], [-2.842, -3.857, 19.946], [-4.864, -5.774, 19.927], [-1.543, -9.21, 19.913], [-3.511, -1.177, 19.918], [-5.508, -3.112, 19.963], [-7.5, -4.981, 19.917], [-4.186, 1.48, 19.884], [-6.148, -0.441, 19.965], [-8.164, -2.348, 19.939], [-6.81, 2.24, 19.969], [-8.839, 0.322, 19.942], [-0.902, -1.974, 19.912], [-2.645, -8.058, 22.059], [-3.305, -5.389, 22.059], [-5.286, -7.296, 22.059], [-1.984, -0.814, 22.059], [-3.966, -2.72, 22.059], [-5.947, -4.627, 22.059], [-7.928, 3.38, 22.059], [-4.626, -0.051, 22.059], [-6.607, -1.958, 22.059], [-8.588, -3.864, 22.059], [-7.268, 0.711, 22.059], [-0.664, -6.152, 22.059], [-1.324, -3.483, 22.059], [-2.205, -6.533, 24.215], [-2.865, -3.864, 24.215], [-4.846, -5.77, 24.215], [-1.544, -9.202, 24.215], [-3.525, -1.195, 24.215], [-5.507, -3.102, 24.215], [-7.488, -5.008, 24.215], [-4.186, 1.474, 24.215], [-6.167, -0.432, 24.215], [-8.148, -2.339, 24.215], [-6.827, 2.236, 24.215], [-8.808, 0.33, 24.215], [-0.884, -1.958, 24.215]]}, "notes_on_the_results": {"warnings": ["The ceramic's highest atom, from which the height is taken, is one N that stands 0.29 Å higher than the top of the bare face. It needn't have risen alone."]}, "run_times": ["search of a film's placings with PET-MAD (148 atoms): 149 s on 16 vCPUs (AMD EPYC).", "r²SCAN+rVV10 relaxation of a slab, 5 runs (52 to 148 atoms): 54 to 953 s each on 16 vCPUs (AMD EPYC, Intel Xeon)."]}